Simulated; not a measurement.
{"formula": "BaInF6", "space_group": "P2/c", "property": "Bader charges", "method": {"name": "r²SCAN, with Bader's analysis of the density", "program": "our DFT code", "known_error": "In our tests on over 100 crystals, our DFT code's and VASP's mean charges of an element differed by 0.01 e in the median, and by about 0.3 e at most, in perchlorates, where our DFT code's match a calculation with all the electrons."}, "notes": ["Sites are numbered by element in the order of the structure's list, and are given only where an element's atoms differ by 0.05 e or more.", "A Bader charge is not an oxidation state: in a salt it's usually smaller, and in an alloy it also counts how the atoms share the space.", "Our own script averages the atoms' charges, and gives any maximum of the density on a bond between two like atoms of a non-metal or metalloid to those atoms.", "The remaining notes are on the crystal's structure and ground state.", "Where the moments lie on non-metals, the gap in r²SCAN can be far narrower than a hybrid functional's.", "r²SCAN can choose the wrong magnetic order, or give one to a crystal that really has none."], "caution": "The crystal's structure or ground state is in some doubt; see the notes after the results.", "structure": {"cell": {"a": 4.73, "b": 7.811, "c": 6.702, "beta": 97.64}, "sites": [["Ba", "2e", 0, 0.2233, 0.25], ["In", "2f", 0.5, 0.7561, 0.25], ["F", "4g", 0.1494, 0.4233, 0.6627], ["F", "4g", 0.2164, 0.0659, 0.6233], ["F", "4g", 0.4436, 0.2932, 0.0409]], "relaxed_in": "r²SCAN", "starting_structure": "a calculated one from the Alexandria database"}, "values": {"mean_charges_e": {"Ba": 1.77, "In": 2.18, "F": -0.66}, "charges_of_unlike_sites_e": {"F1": -0.43, "F2": -0.79, "F3": -0.76}, "mean_basin_volumes_Å3": {"Ba": 23.5, "In": 11.7, "F": 14.6}}, "ground_state": {"method": "r²SCAN", "program": "our DFT code", "energy_above_hull_meV_per_atom": 91, "magnetic_order": "antiferromagnetic", "kind_of_order_is_decided_in_this_method": false}, "notes_on_the_results": {"notes": ["The remaining notes are on the crystal's structure and ground state.", "The crystal's relaxation began in space group R-3m with 8 atoms in the primitive cell, and didn't keep that symmetry.", "Against the structure on which the magnetic orders were first compared, the lowest one's relaxation strains the crystal by up to 6.1% and shifts atoms by up to 0.35 Å."]}, "run_times": {"this_property": ["Our DFT code, r²SCAN single point with Bader charges (32 atoms, 224 k-points, spin-polarised): 96 s on 16 vCPUs (AMD EPYC)."]}}